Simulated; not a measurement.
{"formula": "AgAuSe", "space_group": "P2_1", "property": "relaxed structure and formation energy", "method": {"name": "r²SCAN+rVV10", "program": "our DFT code"}, "notes": ["A learned potential took the relaxation's first steps, and DFT finished it. No distortion of lower symmetry was looked for, except any that an order of spins or orbitals brings, so the crystal may be unstable against one.", "The values with spin–orbit coupling rest on a further run, with no atom moved. All the others leave it out. In our tests on six compounds, our DFT code and VASP differed by 0.01 eV per atom on average in the coupling's effect on the formation energy.", "The hull is built from a list of measured and predicted phases of these elements, in the same method. Most of those were relaxed by a learned potential and then loosely by DFT, which in a few left the potential's cell as it was.", "In our tests the cohesive energies of 22 transition metals missed by 0.4 eV per atom on average, and a compound carries its elements' errors in proportion.", "The formation energy is relative to fcc Ag, fcc Au and trigonal Se.", "r²SCAN+rVV10 puts Cu's and Ag's filled d levels too high, so such a compound's gap is typically 0.6 to 1.1 eV too narrow, and can close."], "caution": "Some of these results are doubtful; see the notes after them.", "structure": {"cell": {"a": 4.4, "b": 5.656, "c": 5.519, "beta": 98.65}, "sites": [["Ag", "2a", 0.0302, 0, 0.4419], ["Au", "2a", 0.0031, 0.8611, 0.9463], ["Se", "2a", 0.3564, 0.653, 0.2759]], "relaxed_in": "r²SCAN+rVV10", "before_relaxation": {"source": "a calculated one from the Alexandria database", "space_group": "P2_1", "cell": {"a": 4.692, "b": 5.8, "c": 5.65, "beta": 102.06}, "sites": [["Ag", "2a", 0.0404, 0, 0.4521], ["Au", "2a", 0.0071, 0.8683, 0.9527], ["Se", "2a", 0.3318, 0.6534, 0.2934]]}}, "values": {"formation_energy_eV_per_atom": -0.05, "energy_above_hull_meV_per_atom": 59, "cohesive_energy_eV_per_atom": 3.28, "band_gap_eV": 0.0, "states_at_fermi_level_per_eV_per_atom": 0.016, "unenhanced_sommerfeld_coefficient_mJ_per_K2_per_mol_of_atoms": 0.04, "density_g_per_cm3": 9.39, "volume_Å3_per_atom": 22.63, "magnetic_order": "none", "formation_energy_with_spin_orbit_eV_per_atom": -0.04, "band_gap_with_spin_orbit_eV": 0.0, "states_at_fermi_level_with_spin_orbit_per_eV_per_atom": 0.015, "dimensions_of_bonding": 3, "is_polar": true, "nearest_neighbours_Å": {"Au–Se": 2.48, "Ag–Se": 2.62}, "neighbours": {"Ag": "3 Se (1 at 2.62, 1 at 2.67 and 1 at 3.03 Å), 3 Au (1 at 2.83, 1 at 2.91 and 1 at 2.95 Å) and 2 Ag at 2.92 Å [1 more Se at 3.56 Å]", "Au": "2 Se at 2.48 and 2.50 Å (162° apart), 3 Ag (1 at 2.83, 1 at 2.91 and 1 at 2.95 Å) and 2 Au at 2.89 Å", "Se": "2 Au at 2.48 and 2.50 Å and 3 Ag (1 at 2.62, 1 at 2.67 and 1 at 3.03 Å)"}, "lowest_mixture_of_other_formulas": [{"formula": "Ag3AuSe2", "space_group": "I4_132", "share_of_atoms": 0.6, "formation_energy_eV_per_atom": -0.129, "structure_is_from": "the Materials Project"}, {"formula": "AuSe", "space_group": "C2/m", "share_of_atoms": 0.267, "formation_energy_eV_per_atom": -0.088, "structure_is_from": "the Materials Project"}, {"formula": "AgAu3", "space_group": "Pm-3m", "share_of_atoms": 0.133, "formation_energy_eV_per_atom": -0.059, "structure_is_from": "the Materials Project"}], "energy_above_that_mixture_meV_per_atom": 59}, "notes_on_the_results": {"notes": ["The states at the Fermi level are averaged over about 0.1 eV. The mesh of k-points doesn't resolve so few, so they and the Sommerfeld coefficient are only rough.", "Through its 3 Se, Ag shares corners with 6 Ag (Ag–Se–Ag 67 to 121°). That count leaves out Au.", "The strongest bonds, judged by their lengths, form a three-dimensional network, which would be layers without the Ag–Se bonds of 3.03 Å or more.", "Another structure of this formula, one from Alexandria in space group C2/m, lies 37 meV per atom below the crystal. That structure has a formation energy of −0.087 eV per atom and 21.9 Å³ per atom, and is listed with 6 atoms in its primitive cell. On its own mesh of k-points, that structure's gap is zero in r²SCAN+rVV10.", "No lower state came from starting with parallel spins.", "It has no gap, as the valence and conduction bands overlap, by at least 0.16 eV.", "With spin–orbit coupling it has no gap, as the valence and conduction bands overlap by at least 0.29 eV. Without it there is none, as they overlap by at least 0.16 eV. The two overlaps come from different k-points, so a change in them needn't all be the coupling's."], "on_the_method": {"known_error": "On compounds with a large volume per atom in our tests, it missed measured formation enthalpies by 0.06 eV per atom and volumes by 1.7% on average. Its competing phases and elements may have used any of our builds. Put on one zero, their energies agreed within 0.13 meV per atom in nine of ten, but about one magnetic run in fifty ended in another state."}}, "run_times": {"relaxation_and_ground_state": ["The learned potential PET-MAD, first guess at the structure, which DFT may not use (6 atoms): 13 s on 4 vCPUs (AMD EPYC).", "Our DFT code, r²SCAN+rVV10 single point, 4 runs (6 atoms): from 12 s (60 k-points, spin-polarised) to 25 s (224 k-points, spin-polarised, light settings) on 4 vCPUs (AMD EPYC), summing to 77 s.", "Our DFT code, r²SCAN+rVV10 single point (6 atoms, 660 k-points): 14 s on 16 vCPUs (AMD EPYC).", "Our DFT code, r²SCAN+rVV10 relaxation, 2 runs (6 atoms): 11 s (120 k-points, 9 steps) and 16 s (280 k-points, 5 steps) on 16 vCPUs (AMD EPYC).", "Our DFT code, r²SCAN+rVV10 single point with band energies, 2 runs (6 atoms, 336 k-points): 14 s (bands at 434 k-points) and 33 s (bands at 1,610 k-points) on 16 vCPUs (AMD EPYC).", "Our DFT code, r²SCAN+rVV10 single point with band energies (6 atoms, 336 k-points, bands at 16 k-points): 22 s on 4 vCPUs (AMD EPYC).", "Our DFT code, r²SCAN+rVV10 single point with density of states (6 atoms, 126 k-points, 1,008-point k-mesh for the density of states): 9 s on 16 vCPUs (AMD EPYC).", "Our DFT code, r²SCAN+rVV10+SOC single point with density of states (6 atoms, 126 k-points, 1,008-point k-mesh for the density of states): 38 s on 16 vCPUs (AMD EPYC).", "Our DFT code, r²SCAN+rVV10+SOC single point with band energies (6 atoms, 126 k-points, bands at 15 k-points): 14 s on 16 vCPUs (AMD EPYC).", "Together these used 47 vCPU-minutes."]}}